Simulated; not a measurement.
{"formula": "YScO2Se", "space_group": "P2_1/m", "property": "point defect", "of": {"defect": "Mn on Sc's site"}, "method": {"name": "HSE06 supercell at one k-point, with the atoms held where r²SCAN left them after a search in PBEsol, and corrected for its size", "program": "VASP 6.6.1, with our DFT code for the band gap and the permittivities, and pydefect 0.10.1 for the correction", "known_error": "Twelve levels of V to Ni in five semiconductors, none an oxide or halide, lay 0.2 eV too near the valence band on average and up to 0.75."}, "notes": ["Charges from +4 to −2 were calculated, in a supercell of 60 atoms whose images lie 10.1 Å apart. There, at one mean-value k-point, away from Γ, VASP relaxed 43 defect structures with PBEsol, and then, with r²SCAN, the best at each charge that the defect held. A relaxation stops, often at its first step in the second functional, once it is predicted to gain under 4 meV more in the first or 8 meV in the second, and that gain is counted. One that runs out of steps may have up to 50 meV left. The size correction (after Kumagai and Oba) uses a static permittivity of 11 to 21 by axis.", "VASP then ran HSE06 on five of the defect's structures and on the perfect cell, with the atoms held. Those are the states that were stable in r²SCAN or might become so, with any other spin that lay lowest in PBEsol but that neither of the two could hold, and the hybrid hasn't tested any other charge. The valence-band top is the perfect cell's highest level, moved by r²SCAN's step from its k-point to the true top, and the gap of 3.2 eV is HSE06's by our DFT code.", "Where Mn has a partly filled d or f shell, its levels are less sure, since its structures and spins come from semilocal functionals, and a hybrid too can misplace such a shell.", "Only the nearest neighbours are listed, so longer bonds may be left out.", "The remaining notes are on the crystal's structure and ground state.", "The gap in r²SCAN is typically 20 to 30% too narrow, by our tests."], "caution": "Some of these results are doubtful; see the notes after them.", "structure": {"cell": {"a": 6.378, "b": 3.935, "c": 7.322, "beta": 110.66}, "sites": [["Y", "2e", 0.1879, 0.25, 0.4343], ["Sc", "2e", 0.1562, 0.25, 0.9269], ["O", "2e", 0.9691, 0.25, 0.1038], ["O", "2e", 0.9861, 0.25, 0.6333], ["Se", "2e", 0.5328, 0.25, 0.2551]], "relaxed_in": "r²SCAN", "starting_structure": "a calculated one from the Alexandria database"}, "values": {"host_band_gap_eV": 3.25, "stable_charges": [0, -1], "transition_levels": [{"charges": "0/-1", "above_valence_band_eV": 0.81, "below_conduction_band_eV": 2.44}]}, "ground_state": {"method": "r²SCAN", "program": "our DFT code", "energy_above_hull_meV_per_atom": 5, "magnetic_order": "none"}, "notes_on_the_results": {"notes": ["As the Fermi level rises through the gap, the defect's charge goes from 0 to −1. (0/−1) lies 0.81 eV above the valence-band top and 2.44 eV below the conduction-band bottom. No positive state was found to be stable in the gap (though the crossing (+1/0) lies only 0.36 eV inside the valence band).", "Counting from the valence-band top, the study from r²SCAN's energies, in the same gap, has (+1/0) at 0.05 eV; (0/−1) at 1.17 eV.", "At a charge of 0, with four unpaired electrons and 97% of the atoms' spin on one Mn, it has 4 O at 1.89 to 1.92 Å, where Sc had 4 O at 2.04 to 2.11 Å and 1 Se at 2.73 Å (of which 1 Se is now 2.93 Å away), and lies 0.4 Å off the site. At a charge of −1, with five unpaired electrons and 96% of the atoms' spin on one Mn, it has 4 O at 2.11 to 2.18 Å and 1 Se at 2.63 Å, where Sc had 4 O at 2.04 to 2.11 Å and 1 Se at 2.73 Å.", "In HSE06 some of the charge is in a band at a charge of +2 and −2, so those are left out.", "HSE06 often makes so wide a gap too narrow, by a few tenths of an eV or, in the widest, by over 2 eV, so levels may lie further from one edge or both than is given, and one just inside the true gap may be missed."]}, "run_times": {"this_property": ["Our DFT code, r²SCAN single point (10 atoms, 54 k-points): 9 s on 4 vCPUs (AMD EPYC).", "Our DFT code, HSE06 single point with band energies (10 atoms, 54 k-points, bands at 3 k-points): 46 s on 16 vCPUs (AMD EPYC).", "Our DFT code, r²SCAN single point with band energies (10 atoms, 120 k-points, bands at 4 k-points): 12 s on 4 vCPUs (AMD EPYC).", "Our DFT code, r²SCAN DFPT Γ-point phonons, permittivity and Born charges with their ground state (10 atoms, 54 k-points, further k-points of its own for the field's response): 26 s on 16 vCPUs (AMD EPYC).", "pydefect, finite-size charge corrections, 49 runs: 2 to 3 s each on 4 vCPUs, summing to 1.9 min.", "Its runs, timed or not, include those on the perfect crystal, and the semilocal search for the defect's structures."]}}